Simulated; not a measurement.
{"formula": "Sr3GeSe4", "space_group": "Pmm2", "property": "orbital make-up of the electronic states", "method": {"name": "r²SCAN+rVV10, with Löwdin's projections of the states", "program": "our DFT code", "known_error": "In our tests on 61 crystals, our DFT code and VASP agreed within 0.05 eV on a centre and 1 point on a share nine times in ten, but another choice of orbitals often changes a share by 10 to 60% of itself, and typically moves a centre by 0.1 eV, or by 0.3 for an early metal's d and 0.7 for a metal's p."}, "notes": ["Our DFT code projects the states on free atoms' orbitals, made orthogonal by Löwdin's method, and our own script averages over energy, so counts and shares are approximate.", "A shell's centre is the mean energy of the middle 80% of its filled states, over all its element's atoms, and its marks are the means around their 10% and 90% points. Its count includes its share of the bonds, so a formally empty shell has one too.", "Energies are from the valence-band top, and states are counted down to −17 eV. A shell may have gaps between its marks, so its centre is a mean and needn't be a level. Weight in a distant band can pull a mark far out, and the centre too.", "The shares of the highest filled and the lowest empty state are means over any states that are degenerate with them. Those within 0.3 eV can differ, since a flatter band nearby can outweigh that state.", "The rest of the states lies in shells that aren't named, such as most elements' outer s, or in no orbital, as between the atoms. Most metals' empty p shells aren't projected on, so their neighbours' counts and shares take in part of that weight.", "The empty d shell of Sr is projected on for the shares, and not for the counts.", "The d shell of Sr is wide enough to take in part of the neighbours' states, so its weight in the filled states can be too high.", "These states are calculated without spin–orbit coupling, which would split Se 4p.", "The remaining notes are on the crystal's structure and ground state.", "The gap in r²SCAN+rVV10 is typically 20 to 30% too narrow, by our tests."], "caution": "The crystal's structure or ground state is in some doubt; see the notes after the results.", "values": {"filled_shells": {"Ge 4s": {"electrons_per_atom": 1.9, "centre_eV": -6.46, "lower_mark_eV": -9.5, "upper_mark_eV": -0.5}, "Ge 4p": {"electrons_per_atom": 1.9, "centre_eV": null, "lower_mark_eV": null, "upper_mark_eV": -0.9}, "Se 4p": {"electrons_per_atom": 5.2, "centre_eV": -1.64, "lower_mark_eV": -3.1, "upper_mark_eV": -0.7}}, "shares_within_0.3_eV_of_the_valence_band_top_percent": {"Se 4p": 60, "Ge 4s": 20, "Ge 4p": 9, "Sr 4d": 9, "the rest": 2}, "shares_within_0.3_eV_of_the_conduction_band_bottom_percent": {"Ge 4p": 77, "Se 4p": 9, "Sr 4d": 1, "Ge 4s": 1, "the rest": 11}, "shares_of_the_highest_filled_state_percent": {"Se 4p": 61, "Ge 4s": 27, "Sr 4d": 10, "the rest": 2}, "shares_of_the_lowest_empty_state_percent": {"Ge 4p": 81, "Se 4p": 6, "Sr 4d": 1, "the rest": 12}}, "structure": {"cell": {"a": 4.287, "b": 12.236, "c": 4.424}, "sites": [["Sr", "1a", 0, 0, 0], ["Sr", "2h", 0.5, 0.2553, 0.4967], ["Ge", "1b", 0, 0.5, 0.0299], ["Se", "1c", 0.5, 0, 0.4996], ["Se", "1d", 0.5, 0.5, 0.3894], ["Se", "2g", 0, 0.2581, 0.9977]], "relaxed_in": "r²SCAN+rVV10", "starting_structure": "a calculated one from the Open Quantum Materials Database"}, "ground_state": {"method": "r²SCAN+rVV10", "program": "our DFT code", "energy_above_hull_meV_per_atom": 69, "magnetic_order": "none"}, "notes_on_the_results": {"notes": ["Part of Ge 4p lies far down, among the s bands, which pull its lower mark down to −9.8 eV, and can pull its centre too, which comes out at −3.00 eV, so neither is given as a value.", "The remaining notes are on the crystal's structure and ground state.", "The crystal's relaxation began in space group Pm with 8 atoms in the primitive cell, and ended within 0.03 Å of the higher symmetry of space group Pmm2.", "Another structure of this formula, one from Alexandria in space group Pmn2_1, lies 19 meV per atom below the crystal."]}, "run_times": {"this_property": ["Our DFT code, r²SCAN+rVV10 single point with density of states, 2 runs (8 atoms, 108 k-points, 845-point k-mesh for the density of states): 37 to 49 s each on 16 vCPUs (AMD EPYC).", "Of these, the runs added for the analysis of the shells (methods run: r²SCAN+rVV10) used 13 vCPU-minutes.", "Of these, the runs added for the analysis of the band edges (methods run: r²SCAN+rVV10) used 9.9 vCPU-minutes.", "A calculation may also rest on runs that weren't added for it."]}}